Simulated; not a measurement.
{"material": "amorphous Al₈₈Ti₁₂ oxide", "nominal_atomic_percent": {"Al": 34.38, "O": 60.94, "Ti": 4.69}, "how_its_cells_were_made": "The learned potential PET-MAD-S 1.6 cooled 6 melts of about 99 atoms (starting temperature 3000 to 3300 K) at 66 to 73 K/ps, with its pressure corrected to DFT's, to 45% of their starting temperature, and then to 300 K in a few ps. VASP, in r²SCAN+rVV10 without spin, then relaxed each glass's atoms and volume at 0 K. Springs kept the hot anions from pairing. So fast a quench leaves more disorder than a real glass has, and the composition may really crystallise or unmix.", "cell": "Number 1 of 6. One cell's values scatter about the glass's.", "atoms_in_the_cell": {"Al": 34, "O": 61, "Ti": 5}, "structure": {"method": "A learned potential's quench, last relaxed in r²SCAN+rVV10 by our DFT code.", "cubic_cell_side_angstrom": 10.185, "positions_angstrom": {"Al": [[5.78, 0.57, 3.63], [8.61, 4.85, 8.03], [1.15, 9.71, 3.02], [5.82, 4.84, 8.73], [6.52, 4.98, 5.78], [8.64, 3.63, 0.4], [7.68, 0.63, 6.37], [2.58, 7.28, 3.27], [8.09, 7.78, 9.26], [10.07, 1.9, 4.83], [1.2, 5.76, 6.91], [9.4, 8.49, 1.04], [1.34, 7.11, 9.78], [2.62, 1.17, 5.21], [4.15, 9.36, 1.65], [8.11, 7.21, 3.43], [1.95, 4.37, 4.44], [3.84, 5.28, 1.02], [4.61, 2.9, 4.75], [0.37, 5.72, 2.12], [2.57, 8.56, 7.28], [7.0, 5.69, 1.1], [5.14, 7.31, 3.28], [3.19, 3.48, 7.43], [7.59, 3.24, 3.38], [7.4, 7.67, 6.75], [0.19, 2.51, 7.54], [9.88, 9.56, 8.18], [0.26, 1.19, 0.37], [4.24, 6.33, 6.13], [8.36, 0.17, 3.43], [9.5, 5.0, 4.95], [1.04, 4.37, 9.62], [7.44, 0.76, 0.6]], "O": [[0.24, 0.93, 8.76], [2.59, 6.93, 6.67], [4.18, 1.1, 4.21], [9.54, 3.52, 8.94], [9.89, 10.12, 4.44], [8.8, 1.96, 3.56], [0.34, 3.69, 4.3], [2.93, 9.99, 6.24], [8.15, 6.99, 0.66], [8.41, 9.32, 7.13], [7.0, 0.61, 2.27], [3.95, 3.49, 1.24], [8.98, 1.81, 6.41], [3.93, 6.63, 2.14], [8.46, 6.65, 7.8], [1.57, 2.2, 1.02], [5.39, 5.68, 0.19], [9.99, 8.26, 9.39], [0.25, 6.44, 5.57], [0.73, 5.86, 8.61], [3.15, 3.33, 3.78], [8.62, 8.69, 2.68], [8.11, 9.47, 10.13], [4.53, 3.56, 8.68], [3.91, 7.1, 4.53], [0.78, 8.85, 6.96], [2.62, 8.08, 9.06], [0.61, 7.25, 1.28], [1.78, 5.65, 3.23], [4.03, 0.95, 1.42], [6.53, 7.93, 8.41], [7.12, 0.1, 4.77], [6.09, 2.53, 3.89], [10.16, 4.49, 0.93], [4.43, 8.79, 7.5], [8.3, 7.73, 5.12], [3.76, 1.0, 8.87], [8.84, 1.88, 0.65], [1.21, 1.92, 6.05], [4.68, 6.02, 7.92], [7.8, 4.46, 4.72], [6.13, 6.73, 5.87], [2.63, 8.89, 2.33], [1.76, 3.26, 8.41], [0.25, 9.98, 1.47], [9.29, 5.94, 3.3], [6.17, 0.91, 7.17], [6.62, 6.51, 2.8], [9.82, 4.42, 6.7], [7.52, 4.76, 9.66], [2.32, 5.48, 0.2], [1.73, 1.13, 3.58], [5.24, 9.06, 3.04], [7.57, 4.09, 1.84], [1.2, 8.22, 4.06], [2.38, 4.55, 6.18], [3.83, 2.24, 6.32], [6.25, 1.8, 10.04], [4.87, 4.56, 5.46], [4.94, 8.65, 0.29], [6.96, 4.43, 7.35]], "Ti": [[4.56, 2.18, 10.03], [10.12, 8.31, 5.39], [4.75, 7.72, 8.98], [4.46, 0.49, 7.29], [2.87, 2.14, 2.25]]}}, "density": {"method": "The volume that VASP's r²SCAN+rVV10 gave after the learned potential's quench.", "known_error": "It was 4% from the measured density (root mean square) in 45 oxide glasses and dense films.", "g_per_cm3": 3.35}, "thermal_conductivity": {"method": "Calculated by the harmonic theory of Allen and Feldman, in r²SCAN+rVV10 without spin, by our plane-wave PAW DFT code. That relaxed the cell's atoms again at its volume, to 0.003 eV/Å, and found its force constants by perturbation theory, at 500 eV and Γ. They were interpolated to 4×4×4 wavevectors, with the long-ranged forces of the Born charges. A mode's diffusivity sums its couplings to the others by the heat flux, and we gave that sum's delta function a Gaussian's standard deviation of 1.5 meV, which is four spacings of the lower half of the modes. The modes have Bose–Einstein statistics, and the structure is frozen at every temperature. Anharmonicity, the long free paths of sound waves, any electrons' heat and a film's interfaces are left out.", "known_error": "It usually reads low, and it failed its check on films. For about 55 bulk oxide glasses at room temperature, it gave a median 0.8 of the measured value, and 0.65 to 1.1 for eight in ten. About a quarter of those were measured as diffusivities, which we multiplied by our own heat capacities. For 19 oxide and nitride films the median was 0.8 too, but that range was 0.5 to 1.6, and it predicted the changes between one laboratory's films no better than assuming none. In–Zn and In–Ga–Zn oxides read 0.45 to 0.75, and no oxide of Hf or Zr could be checked. Other temperatures are nearly unchecked, and the cold values can be much lower still, as Si₃N₄'s was at 100 K.", "cautions": ["Some of these results are doubtful; see the notes after them."], "at_300_k_w_per_m_k": 1.58, "along_x_y_and_z_at_300_k_w_per_m_k": [1.72, 1.48, 1.55], "by_temperature_w_per_m_k": {"100 K": 0.589, "150 K": 0.946, "200 K": 1.23, "250 K": 1.43, "300 K": 1.58, "400 K": 1.78, "500 K": 1.89, "600 K": 1.96}, "notes_on_the_results": {"cautions": ["In this cell, halving or doubling the Gaussian changes the value at 100 K by 15%."]}}, "dielectric_response": {"method": "Perturbation theory in r²SCAN+rVV10 by our DFT code, on a shifted 2×2×2 mesh, with the ions' part from the harmonic modes at Γ. One soft mode can dominate that part in a cell.", "known_error": "These weren't themselves checked against measurements. In 356 oxide cells both constants were a median 2% above those of a method in VASP, whose static constant erred by about 25% against measured oxides. That one was 1.6 to 1.8 times too high for five of nine films with much La or Zr, and only 0.4 to 0.6 of the four highest measured constants, those of Nb₂O₅, SrTa₂O₆, LaLuO₃ and a bismuth borate.", "electronic_dielectric_constant": 3.19, "static_dielectric_constant": 10.6, "mean_born_charges_e": {"Al": 2.89, "O": -1.96, "Ti": 4.25}}, "run_times": ["r²SCAN+rVV10 relaxation, perturbation theory with a field and Allen–Feldman sums in our DFT code (100 atoms): 340 s on 16 vCPUs (AMD EPYC)."]}